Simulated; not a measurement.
{"formula": "Ga7AlAs8", "space_group": "F-43m", "property": "a dopant's or impurity's charge states, levels and formation energy", "of": {"defect": "Hf on Al's site"}, "series": ["Guests on Al's site in Ga7AlAs8 (F-43m)", "Hf on Al's site in different crystals"], "results": {"r²SCAN": {"method": {"name": "r²SCAN supercell at one k-point, searched from several starting structures in PBEsol, corrected for its size, and set against HSE06's band edges, with the energies of the states that are stable or nearly so from a larger supercell of 128 atoms at four k-points", "program": "VASP 6.6.1 for the supercells and the alignment of the band edges, and our DFT code for the host's permittivities, gap in HSE06 and competing phases, with our own scripts for the search, the relaxations and the size correction", "known_error": "As it's run here, against 33 measured levels of 4d and 5d metals on a site (21 in Si or Ge), this method was 0.18 eV off on average, or 14% of the gap (35% at worst), and mostly too high, where guessing mid-gap is 26% off. Any that it didn't find in the gap (5) count as at its edge. That passed our mark. As it's run here, 16 levels of single donors were 0.12 eV from measured ones on average, or 39% of their mean depth. It gave no value for 4 more, which may be the harder ones. The tests of the method as it's run here weren't blind: the calculation, and our rules for which values count, were refined after results on those cases had been seen, though nothing was fitted to them. With earlier builds and no larger supercell, a blind test missed our pass mark on 20 donors, whose depths were 0.15 eV from measured ones on average (75% of the mean depth). Formation energies were checked only for 8 interstitial 3d metals in Si, and were 0.43 eV (16%) from measured ones on average, and mostly too low.", "formation_energies": "They are VASP's, all shifted by under 0.01 eV, which is our DFT code's difference from it on single points at a charge of +1, each with its own elements. That is because VASP's PAW files here are lighter."}, "values": {"host_band_gap_in_HSE06_eV": 1.48, "stable_charges": [1, 0], "transition_levels": [{"charges": "+1/0", "above_valence_band_eV": 1.34, "below_conduction_band_eV": 0.15}], "formation_energy_with_fermi_level_at_valence_band_top_eV": {"+1": 1.25, "0": 2.59, "-1": 4.35}, "formation_energy_with_fermi_level_in_mid_gap_eV": 1.99, "growth_for_these_energies": {"favours_the_defect": "most", "chemical_potentials_from_elements_at_0_K_eV": {"Hf": -1.46, "Al": -0.41}, "in_equilibrium_with": ["solid AlAs from the Materials Project", "solid HfAs from the Materials Project"]}, "unpaired_electrons": {"+1": 0, "0": 1}}, "bader_charges": {"method": "Bader's partition of r²SCAN's density in our DFT code, on VASP's structures and spins, in units of e. They are usually much smaller than formal charges.", "by_the_cell's_charge": {"+1": {"guest": 1.83, "atom_that_it_replaces": 2.1, "nearest_neighbours": [{"element": "As", "count": 4, "mean_charge": -0.99, "in_the_perfect_crystal": -1.11}]}, "0": {"guest": 1.65, "atom_that_it_replaces": 2.1, "nearest_neighbours": [{"element": "As", "count": 4, "mean_charge": -0.99, "in_the_perfect_crystal": -1.11}]}}}, "second_code": {"method": "Our DFT code repeated the stable states in r²SCAN as single points on VASP's structures and spins, with its own PAW files and its own energies of the elements. It then searched each for a lower electronic state, with the spin free and the atoms held. The structures, the band edges, any change in a larger supercell and any hydrogen-like estimate are taken from the first calculation, so those aren't checked.", "levels_above_valence_band": {"(+1/0)": {"VASP_eV": 1.34, "dft_eV": 1.33, "difference_as_percent_of_the_gap": -0.1}}, "formation_energy_from_the_elements_in_mid_gap": {"VASP_eV": 0.94, "dft_eV": 0.94, "difference_as_percent": 0.2}, "search_by_charge": {"+1": "It found no state more than 0.05 eV lower.", "0": "It found no state more than 0.05 eV lower."}}, "g0w0": {"method": "Our DFT code ran G₀W₀ from r²SCAN, without spin–orbit coupling, on the host's own cell, with a k-mesh of 2×2×2, and on the defect's closed shells, with the supercell's 64 sites and one k-point. A closed shell's quasiparticle gives the level with the atoms held, and our own code corrects that for the cell's size, taking its charge as a point. VASP's energy of the relaxation that follows is added where an electron leaves, and subtracted where one arrives. A level that takes several electrons at once is the mean of its steps. These levels weren't converged in the cell's size or checked against measurements, and a d or f level can depend strongly on the functional from which G₀W₀ starts.", "host's_gap_eV": 1.55, "levels": {"(+1/0)": {"r²SCAN's_level_as_percent_of_HSE06's_gap": 90, "G₀W₀'s_level_above_its_valence_band_eV": 1.5, "as_percent_of_its_gap": 97, "steps": [{"from_charge": 1, "to_charge": 0, "G₀W₀'s_level_with_the_atoms_held_eV": 1.58, "r²SCAN's_relaxation_energy_eV": 0.09, "change_in_a_larger_supercell_eV": 0.01}]}}}}, "HSE06": {"method": {"name": "HSE06 supercell at one k-point, with the atoms relaxed from where r²SCAN left them after a search in PBEsol, and corrected for its size, with r²SCAN's changes of energy in a larger supercell of 128 atoms at four k-points", "program": "Our DFT code, after the semilocal runs in VASP 6.6.1, with our own scripts for the search, the relaxations and the size correction", "known_error": "As it's run here, against 33 measured levels of 4d and 5d metals on a site (21 in Si or Ge), this method was 0.12 eV off on average, or 10% of the gap (32% at worst), and mostly too high, where guessing mid-gap is 26% off. Any that it didn't find in the gap (6) count as at its edge. That passed our mark. As it's run here, 19 levels of single donors were 0.10 eV from measured ones on average, or 32% of their mean depth. It gave no value for 1 more, which may be the harder ones. The tests of the method as it's run here weren't blind: the calculation, and our rules for which values count, were refined after results on those cases had been seen, though nothing was fitted to them. With an earlier build of VASP, no larger supercell and the atoms held, a blind test missed our pass mark on 20 donors, whose depths were 0.13 eV from measured ones on average (59% of the mean depth)."}, "values": {"host_band_gap_eV": 1.48, "stable_charges": [1, 0], "transition_levels": [{"charges": "+1/0", "above_valence_band_eV": 1.36, "below_conduction_band_eV": 0.12}]}}, "DD-RSH-CAM": {"method": {"name": "DD-RSH-CAM supercell at one k-point, with the atoms relaxed from where r²SCAN left them after a search in PBEsol, and corrected for its size, with r²SCAN's changes of energy in a larger supercell of 128 atoms at four k-points", "program": "Our DFT code, after the semilocal runs in VASP 6.6.1, with our own scripts for the search, the relaxations and the size correction", "known_error": "As it's run here, against 31 measured levels of 4d and 5d metals on a site (21 in Si or Ge), this method was 0.17 eV off on average, or 13% of the gap (32% at worst), and mostly too high, where guessing mid-gap is 25% off. Any that it didn't find in the gap (6) count as at its edge. That passed our mark. It gave no value for 2 more. As it's run here, 20 levels of single donors were 0.15 eV from measured ones on average, or 50% of their mean depth, and mostly too deep. The tests of the method as it's run here weren't blind: the calculation, and our rules for which values count, were refined after results on those cases had been seen, though nothing was fitted to them. With an earlier build of VASP, no larger supercell and the atoms held, a blind test missed our pass mark on 17 donors, whose depths were 0.19 eV from measured ones on average (79% of the mean depth)."}, "values": {"host_band_gap_eV": 1.71, "stable_charges": [1, 0], "transition_levels": [{"charges": "+1/0", "above_valence_band_eV": 1.39, "below_conduction_band_eV": 0.32}], "capture_of_a_carrier": {"check_of_the_relaxation_energy": {"method": "r²SCAN in VASP, on its own structures, corrected for each cell's size", "in_the_first_supercell_at_one_k_point_eV": 0.08, "in_128_atoms_with_four_k_points_eV": 0.08, "note": "With those four the defect's level is a partly filled band, which can hide a real Jahn–Teller distortion, so that cell's value may itself be too low."}, "charge_before": 0, "captures": "hole", "zero_phonon_line_eV": 1.39, "relaxation_energy_eV": 0.08, "mean_phonon_energy_meV": null, "huang_rhys_factor": null, "classical_barrier_to_nonradiative_capture_eV": null, "emission_peak_if_radiative_eV": 1.32, "emission_width_at_300_K_eV": 0.15}}}}, "agreement": "The functionals r²SCAN, HSE06 and DD-RSH-CAM agree that this defect can turn positive (a donor level), and that it is stable at a charge of +1 and 0. A level counts here however deep it is, and needn't dope the crystal. The one level that can be compared is (+1/0): r²SCAN, HSE06 and DD-RSH-CAM put it 91%, 92% and 81% of the way up their gaps, and differ by 11% of the gap. These results aren't independent: the hybrids start from r²SCAN's structures and spins, or from each other's, and try no other charge, and r²SCAN takes HSE06's band edges.", "formation_energy_from_the_elements_in_mid_gap": {"about": "The guest comes from its element at 0 K, and any atom that it replaces returns to its own, so no compound limits their chemical potentials. The Fermi level is in the middle of HSE06's gap, and each method has its own lowest charge there. The elements have r²SCAN's structures and magnetic orders in each method, but for weak moments and moves worth under 0.05 eV, and any change that r²SCAN found in a larger supercell is added in each. Unless it's noted otherwise, the r²SCAN and rev-vdW-DF2 values are VASP's, shifted by our DFT code's difference from it on single points in r²SCAN. The HSE06 value comes from the same code and supercells as its levels, with no dispersion forces. The rev-vdW-DF2 value comes from single points in VASP on r²SCAN's structures and spins, at each charge within 0.5 eV of the lowest in r²SCAN. HSE06's and rev-vdW-DF2's formation energies haven't been checked against measurements. HSE06's value rests on elemental Hf, and a hybrid is poorly suited to a metal with partly filled d bands.", "r²SCAN": {"program": "VASP, shifted towards our DFT code", "charge": 1, "energy_eV": 0.94}, "HSE06": {"program": "our DFT code", "charge": 1, "energy_eV": 1.04, "by_charge_with_fermi_level_at_valence_band_top_eV": {"+1": 0.3, "0": 1.66}}, "rev-vdW-DF2": {"program": "VASP, shifted towards our DFT code", "charge": 1, "energy_eV": 1.18}, "agreement": {"on_the_sign": "they agree", "spread_eV": 0.24, "spread_as_percent_of_the_mean_size": 23}}, "explaining_quantities": {"about": "These are for the first supercell, and the charges that came out stable, except those whose energy is only an estimate. Each functional relaxes from the last one's structure, and stops once it's predicted to gain under 8 meV more (16 in r²SCAN, after its first step), so distances may be a few hundredths of an Å off its own minimum, or still the last one's. One k-point can split bonds that should be equal, by as much as 6% for a soft centre in a narrow gap, and so a splitting of that size doesn't show a real distortion. A guest's move off its site may be false too. Orbitals are Kohn–Sham ones at the supercell's one k-point, which misses the band edges, and count from that functional's own valence-band top with no correction for the cell's charge, so they aren't transition levels. The nearest atoms needn't all be bonded.", "host_band_edges_on_r²SCAN's_structure_with_the_mean_potentials_aligned": {"r²SCAN": {"valence_band_top_eV": 0.0, "conduction_band_bottom_eV": 1.06}, "HSE06": {"valence_band_top_eV": -0.17, "conduction_band_bottom_eV": 1.31}}, "host_static_permittivity_in_r²SCAN_principal_values": [13.1, 13.1, 13.1], "r²SCAN": {"moments_and_shares": "within VASP's atomic spheres", "nearest_atoms_of_the_replaced_atom_Å": {"As": [2.45, 2.45, 2.45, 2.45]}, "by_charge": {"+1": {"no_atom_moved_in_this_functional": true, "nearest_atoms_Å": {"As": [2.56, 2.56, 2.56, 2.56]}, "guest_off_its_site_Å": 0.09, "largest_move_of_a_host_atom_Å": 0.14, "the_cell's_moment_μB": 0, "highest_filled_orbital": {"eV": -0.3, "percent_on_the_guest": 3}, "lowest_empty_orbital": {"eV": 1.33, "percent_on_the_guest": 59}}, "0": {"nearest_atoms_Å": {"As": [2.57, 2.57, 2.57, 2.58]}, "guest_off_its_site_Å": 0.03, "largest_move_of_a_host_atom_Å": 0.15, "the_cell's_moment_μB": 1, "moment_on_the_guest_μB": 0.45, "highest_filled_orbital": {"eV": 1.2, "percent_on_the_guest": 61}, "lowest_empty_orbital": {"eV": 1.5, "percent_on_the_guest": 52}}}}, "HSE06": {"moments_and_shares": "Hirshfeld's and Voronoi's, in our DFT code", "nearest_atoms_of_the_replaced_atom_Å": {"As": [2.45, 2.45, 2.45, 2.45]}, "by_charge": {"+1": {"nearest_atoms_Å": {"As": [2.59, 2.59, 2.59, 2.6]}, "guest_off_its_site_Å": 0.07, "largest_move_of_a_host_atom_Å": 0.16, "the_cell's_moment_μB": 0, "highest_filled_orbital": {"eV": -0.33, "percent_on_the_guest": 2}, "lowest_empty_orbital": {"eV": 1.75, "percent_on_the_guest": 41}}, "0": {"nearest_atoms_Å": {"As": [2.58, 2.59, 2.59, 2.59]}, "guest_off_its_site_Å": 0.04, "largest_move_of_a_host_atom_Å": 0.16, "the_cell's_moment_μB": 1, "moment_on_the_guest_μB": 0.57, "highest_filled_orbital": {"eV": 1.2, "percent_on_the_guest": 48}, "lowest_empty_orbital": {"eV": 1.92, "percent_on_the_guest": 5}}}}, "DD-RSH-CAM": {"moments_and_shares": "Hirshfeld's and Voronoi's, in our DFT code", "nearest_atoms_of_the_replaced_atom_Å": {"As": [2.44, 2.44, 2.44, 2.44]}, "by_charge": {"+1": {"nearest_atoms_Å": {"As": [2.57, 2.57, 2.57, 2.58]}, "guest_off_its_site_Å": 0.08, "largest_move_of_a_host_atom_Å": 0.15, "the_cell's_moment_μB": 0, "highest_filled_orbital": {"eV": -0.33, "percent_on_the_guest": 2}, "lowest_empty_orbital": {"eV": 1.77, "percent_on_the_guest": 39}}, "0": {"nearest_atoms_Å": {"As": [2.58, 2.59, 2.59, 2.6]}, "guest_off_its_site_Å": 0.05, "largest_move_of_a_host_atom_Å": 0.18, "the_cell's_moment_μB": 1, "moment_on_the_guest_μB": 0.55, "highest_filled_orbital": {"eV": 1.21, "percent_on_the_guest": 46}, "lowest_empty_orbital": {"eV": 1.97, "percent_on_the_guest": 31}}}}}, "structure": {"host": {"relaxed_in": "r²SCAN", "relaxed_by": "our DFT code", "cell": {"a": 11.34}, "sites": [["Ga", "4a", 0, 0, 0], ["Ga", "24g", 0.0002, 0.25, 0.25], ["Al", "4b", 0.5, 0.5, 0.5], ["As", "16e", 0.3751, 0.3751, 0.3751], ["As", "16e", 0.875, 0.875, 0.875]], "starting_structure": "an ordered model of a disordered alloy, made by putting other elements into a structure from the Materials Project or the Crystallography Open Database and relaxing it with the learned potential PET-OMat"}, "defect_in_r²SCAN": {"supercell_vectors_Å": [[0.0, 11.34, 0.0], [-11.34, 0.0, 0.0], [0.0, 0.0, 11.34]], "the_16_nearest_atoms_from_the_guest_by_charge_Å": {"+1": [["As", -1.43, 1.57, 1.43], ["As", 1.57, -1.43, 1.43], ["As", -1.43, -1.43, -1.57], ["As", 1.48, 1.48, -1.48], ["Ga", -2.81, -2.81, -0.05], ["Ga", 0.05, -2.81, 2.81], ["Ga", -2.81, 0.05, 2.82], ["Ga", -2.82, 0.09, -2.93], ["Ga", 2.93, 0.09, 2.82], ["Ga", -2.82, 2.93, -0.08], ["Ga", 0.09, -2.82, -2.93], ["Ga", 0.09, 2.94, 2.82], ["Ga", 2.94, -2.82, -0.09], ["Ga", 2.91, 0.05, -2.91], ["Ga", 0.05, 2.91, -2.91], ["Ga", 2.91, 2.91, -0.05]], "0": [["As", -1.44, 1.5, 1.5], ["As", 1.51, -1.45, 1.48], ["As", -1.49, -1.51, -1.46], ["As", 1.51, 1.5, -1.46], ["Ga", -2.84, 0.02, -2.84], ["Ga", 0.03, -2.85, -2.84], ["Ga", 0.03, -2.84, 2.86], ["Ga", -2.84, 0.02, 2.87], ["Ga", -2.84, 2.88, 0.03], ["Ga", 0.02, 2.88, -2.84], ["Ga", 2.9, 0.02, -2.84], ["Ga", 2.89, -2.85, 0.03], ["Ga", 0.03, 2.88, 2.87], ["Ga", -2.87, -2.88, 0.01], ["Ga", 2.89, 0.01, 2.87], ["Ga", 2.89, 2.88, 0.02]]}}}, "notes": {"on all the methods": ["Charges from +1 to −1 were calculated, in a supercell of 64 atoms whose images lie 11.3 Å apart. There, at one mean-value k-point, away from Γ, VASP relaxed 33 defect structures with PBEsol, and then, with r²SCAN, the best at each charge that the defect held. A relaxation stops, often at its first step in the second functional, once it is predicted to gain under 4 meV more in the first or 8 meV in the second (16 after its first step), and that gain is counted. One that runs out of steps may have up to 50 meV left. The size correction (after Kumagai and Oba) uses a static permittivity of 13.1. Of the structures in PBEsol, 20 began from random distortions, at charges of +1, 0 and −1, and ten of these came to no usable end. Where PBEsol left other forms near the best there, the lowest few were relaxed in r²SCAN too. That stage, with its finds carried to nearby charges, lowered the first supercell's own state by 0.23 eV at −1.", "Only the nearest neighbours are listed, so longer bonds may be left out.", "Every value leaves out spin–orbit coupling, which in r²SCAN narrows the host's gap by 0.10 eV (10%). It is strong in the 5d shell of Hf, so any level or spin that involves that shell is less sure.", "The host was relaxed with its symmetry kept. On a coarser k-mesh that both codes took, VASP's gap with the supercell's PAW files differs from our DFT code's in HSE06 by −0.015 eV (−1.0%), and in DD-RSH-CAM by −0.066 eV (−3.8%). The conduction-band bottom is set by our DFT code's gap, so depths below it from VASP's cells would change by as much against VASP's own.", "DD-RSH-CAM's share of exact exchange comes from the electronic permittivity in r²SCAN, and wasn't made self-consistent. Fitted to the screening in the random-phase approximation on r²SCAN's bands, its inverse range is 1.20 Å⁻¹.", "The search can still miss a lower structure. In 91 settled defects of a random sample, twelve further random starting structures at each charge that they held lowered the least energy at some Fermi level by over 0.1 eV in 11, in r²SCAN's first supercell. The median of those falls was 0.4 eV (17% of the gap), and the largest 1.9 eV. Counting unstable charges too, 27 of 424 states fell by over 0.1 eV. This record's values include no such further random structures.", "At a charge of −1, the stage with random starts replaced the search's earlier state, for a gain of under 0.5 eV. That earlier state didn't go on to any larger supercell or hybrid, where it could be the lower. ", "To scale any error here, 0.1 eV is 6.7% of this crystal's gap in HSE06. The tests and other runs of ours that the methods' notes cite mostly used earlier builds of the programs."], "on r²SCAN": ["Aligned by the mean electrostatic potential, HSE06's valence-band top lies 0.17 eV below r²SCAN's, and its conduction-band bottom 0.25 eV above r²SCAN's, whose gap is 1.06 eV with the supercell's settings. Unless it is said below, a deep level stays put while those edges move, so its depth changes by that edge's shift.", "With r²SCAN, VASP also relaxed the states that are stable or nearly so in a larger supercell, of 128 atoms whose images lie 16.0 Å apart, and corrected them likewise. That changed their energies by +0.02 eV at +1, +0.03 eV at 0, −0.03 eV at 0 with the electron trapped and +0.07 eV at −1. In that cell they and the perfect crystal were last relaxed with four k-points in place of one, which by itself changed their energies by up to 0.03 eV, except that a state with a trapped or a widely spread carrier kept one, and takes that change from a state without it. But at −1 the run with four can't be used, as it didn't finish, moved the far atoms too or brought one of the defect's levels into a band. So the energy there is less sure, and takes that change from the nearest charge that has its own. The results include those changes, while the structures are the first cell's. Any other charge takes the change of the nearest one that was repeated without a trapped carrier. Counting from the valence-band top, the first cell alone gave (+1/0) at 1.32 eV.", "No negative state was found to be stable in the gap (though the crossing (0/−1) lies only 0.28 eV inside the conduction band).", "At a charge of +1, it has 4 As at 2.56 Å, where Al had 4 As at 2.45 Å. At a charge of 0, with one unpaired electron and 68% of the atoms' spin on one Hf, it has 4 As at 2.57 Å, where Al had 4 As at 2.45 Å.", "These energies put the crystal 2 meV per atom above its competing phases of other formulas, which is within the functional's error, so it is taken as level with them, which narrows the chemical potentials' range or fixes them.", "Where Hf has a partly filled d or f shell, its levels are less sure, since r²SCAN misplaces such a shell.", "The chemical potentials rest on energies at 0 K in r²SCAN, by our DFT code, of the elements, the host and any competing phases, each relaxed within its symmetry and searched for lower magnetic states in small cells. Those phases were picked from lists of known and predicted crystals by earlier calculations and learned potentials' estimates, so one may have been missed. Unmeasured cells that seem to be only the host with a little of the guest weren't counted.", "The formation energy depends only on the difference between the two chemical potentials, and other pairs may give the same."], "on HSE06": ["Our DFT code then relaxed the perfect cell and five of the defect's structures in HSE06, on the same lattice. The perfect cell's atoms hardly moved. The valence-band top and the gap of 1.48 eV are HSE06's by our DFT code for the crystal's own cell, whose atoms were relaxed likewise, but on a k-mesh and with its symmetry kept. That hardly changed the gap.", "At each structure's end our DFT code searched for a lower electronic state, with the net spin free. The atoms were held in that search, so it can miss a state that is lower only once they have moved. For the states that count it found none more than 0.03 eV lower.", "With r²SCAN, VASP also relaxed the states that are stable or nearly so in a larger supercell, of 128 atoms whose images lie 16.0 Å apart, and corrected them likewise. That changed their energies by +0.02 eV at +1, +0.03 eV at 0 and +0.07 eV at −1. In that cell they and the perfect crystal were last relaxed with four k-points in place of one, which by itself changed their energies by up to 0.03 eV, except that a state with a trapped or a widely spread carrier kept one, and takes that change from a state without it. But at −1 the run with four can't be used, as it didn't finish, moved the far atoms too or brought one of the defect's levels into a band. So the energy there is less sure, and takes that change from the nearest charge that has its own. HSE06 wasn't run in that cell, and its energies at those charges are given the same changes. Any other charge takes the change of the nearest one that was repeated without a trapped carrier. Where its own electron is spread and not trapped, that state takes the change of the one without it.", "As the Fermi level rises through the gap, the defect's charge goes from +1 to 0. (+1/0) lies 1.36 eV above the valence-band top and 0.12 eV below the conduction-band bottom. No negative state was found to be stable in the gap (though the crossing (0/−1) lies only 0.39 eV inside the conduction band).", "Counting from the valence-band top, the study from r²SCAN's energies, in the same gap, has (+1/0) at 1.34 eV.", "At a charge of +1, it has 4 As at 2.59 Å, where Al had 4 As at 2.45 Å. At a charge of 0, with one unpaired electron and 57% of the atoms' spin on one Hf, it has 4 As at 2.59 Å, where Al had 4 As at 2.45 Å.", "The defect's own relaxation in HSE06 gained 0.01 eV at +1, 0.01 eV at 0 and 0.01 eV at −1.", "Where Hf has a partly filled d or f shell, its levels are less sure, since its starting structures and spins come from semilocal functionals, and a hybrid too can misplace such a shell."], "on DD-RSH-CAM": ["Our DFT code then relaxed the perfect cell and five of the defect's structures in DD-RSH-CAM, on the same lattice. The perfect cell's atoms moved by up to 0.01 Å, which gained 0.00 eV, and the defect's structures were given the same moves beforehand. The valence-band top and the gap of 1.71 eV are DD-RSH-CAM's by our DFT code for the crystal's own cell, whose atoms were relaxed likewise, but on a k-mesh and with its symmetry kept. That hardly changed the gap. DD-RSH-CAM's share of exact exchange falls from 100% at short range to 9% at long range, which is the inverse of the crystal's electronic permittivity, and is half way between at 0.4 Å.", "At each structure's end our DFT code searched for a lower electronic state, with the net spin free. The atoms were held in that search, so it can miss a state that is lower only once they have moved. For the states that count it found none more than 0.03 eV lower.", "With r²SCAN, VASP also relaxed the states that are stable or nearly so in a larger supercell, of 128 atoms whose images lie 16.0 Å apart, and corrected them likewise. That changed their energies by +0.02 eV at +1, +0.03 eV at 0 and +0.07 eV at −1. In that cell they and the perfect crystal were last relaxed with four k-points in place of one, which by itself changed their energies by up to 0.03 eV, except that a state with a trapped or a widely spread carrier kept one, and takes that change from a state without it. But at −1 the run with four can't be used, as it didn't finish, moved the far atoms too or brought one of the defect's levels into a band. So the energy there is less sure, and takes that change from the nearest charge that has its own. DD-RSH-CAM wasn't run in that cell, and its energies at those charges are given the same changes. Any other charge takes the change of the nearest one that was repeated without a trapped carrier. Where its own electron is spread and not trapped, that state takes the change of the one without it.", "As the Fermi level rises through the gap, the defect's charge goes from +1 to 0. (+1/0) lies 1.39 eV above the valence-band top and 0.32 eV below the conduction-band bottom. No negative state was found to be stable in the gap (though the crossing (0/−1) lies only 0.15 eV inside the conduction band).", "Counting from the valence-band top, the study from r²SCAN's energies, in HSE06's gap of 1.5 eV, has (+1/0) at 1.34 eV. That puts (+1/0) 0.15 eV below HSE06's conduction-band bottom.", "At a charge of +1, it has 4 As at 2.57 Å, where Al had 4 As at 2.44 Å. At a charge of 0, with one unpaired electron and 55% of the atoms' spin on one Hf, it has 4 As at 2.59 Å, where Al had 4 As at 2.44 Å.", "The defect's own relaxation in DD-RSH-CAM gained 0.02 eV at +1, 0.01 eV at 0 and 0.02 eV at −1.", "At a charge of 0 the defect can capture a hole from the valence-band top, which frees 1.39 eV. The atoms then move, by 1.5 amu^½ Å in mass-weighted distance, and give 0.08 eV to phonons, so the emission peaks at 1.32 eV. Of that relaxation, 0.02 eV is the correction for the cell's size, mostly for the ions' polarisation beyond it. The motion and its forces are only those within the cell. They relax too little within the cell for the phonons' energy to be told from noise, but by a classical estimate the band is 0.15 eV wide at half its height at 300 K. As it came, that energy is 25 meV, for a Huang–Rhys factor of 3.1, which is only for information. The two states' parabolas cross 5.7 eV up, which is the classical barrier to capture without light. Any error in DD-RSH-CAM's gap passes into these energies. This isn't the light of a transition within Hf's own d or f shells, which wasn't calculated. With so little relaxation the barrier can't be told from noise either. This hybrid's light, as it's calculated here, wasn't checked against measurement.", "Where Hf has a partly filled d or f shell, its levels are less sure, since its starting structures and spins come from semilocal functionals, and a hybrid too can misplace such a shell."]}, "run_times": ["HSE06 single point, with a search for lower states, in our DFT code (64 atoms): 180 s on 8 vCPUs (AMD EPYC).", "HSE06 relaxation, with a search for lower states, in our DFT code, 6 runs (64 atoms): 117 to 1,372 s each on 8 vCPUs (AMD EPYC).", "HSE06 band edges of the host in our DFT code, 2 runs (16 atoms): 17 to 40 s each on 16 vCPUs (AMD EPYC, Intel Xeon).", "HSE06 relaxation of the host's own cell in our DFT code (16 atoms): 37 s on 16 vCPUs (Intel Xeon).", "DD-RSH-CAM single point, with a search for lower states, in our DFT code, 2 runs (64 atoms): 259 to 324 s each on 8 vCPUs (AMD EPYC, Intel Xeon).", "DD-RSH-CAM relaxation, with a search for lower states, in our DFT code, 7 runs (64 atoms): 169 to 2,558 s each on 8 vCPUs (AMD EPYC, Intel Xeon).", "DD-RSH-CAM band edges of the host in our DFT code (16 atoms): 20 s on 16 vCPUs (AMD EPYC).", "DD-RSH-CAM relaxation of the host's own cell in our DFT code (16 atoms): 61 s on 8 vCPUs (AMD EPYC).", "DD-RSH-CAM band edges of the host in our DFT code (16 atoms): 48 s on 8 vCPUs (AMD EPYC).", "HSE06 single point of a reference in our DFT code, 2 runs (1 to 2 atoms): 11 to 21 s each on 8 vCPUs (AMD EPYC).", "r²SCAN single point, with a search for lower states, in our DFT code, 3 runs (64 atoms): 52 to 277 s each on 8 vCPUs (AMD EPYC, Intel Xeon).", "r²SCAN single point of a reference in our DFT code, 2 runs (1 to 2 atoms): 2 to 5 s each on 8 vCPUs (AMD EPYC).", "G₀W₀ of the host in our DFT code (16 atoms): 36 s on 16 vCPUs (Intel Xeon).", "G₀W₀ of a doped supercell in our DFT code (64 atoms): 79 s on 16 vCPUs (AMD EPYC)."]}